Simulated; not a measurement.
{"formula": "ZrS2", "space_group": "P-3m1", "property": "shifts of the vibrations at Γ with pressure", "method": {"name": "harmonic modes at Γ, from force constants by displacements in r²SCAN+rVV10, in cells with 2% less and more volume, with the shape and atoms relaxed", "program": "The DFT code, with our own scripts for the modes and their slopes", "known_error": "In our tests on 14 insulators without moments, half of 62 measured slopes, all under 10 cm⁻¹ per GPa, were met within 0.4, and nine in ten within 1.1."}, "notes": ["A Grüneisen parameter is −d ln ν/d ln V, and a slope is that times the frequency over the bulk modulus, both at zero pressure and 0 K.", "In our tests, two codes' Grüneisen parameters differed by up to 0.15 for lines above 170 cm⁻¹, and mostly by up to 0.4 for those from 90 to 150, and none under 90 was compared. For a line near 90 cm⁻¹ that pressure softens fast, they were −5.9 and −4.4.", "Polar modes are taken at their transverse frequencies.", "The remaining notes are on the crystal's structure and ground state.", "The gap in r²SCAN+rVV10 is typically 20 to 30% too narrow, by our tests."], "values": {"highest_mode_slope_cm-1_per_GPa": 2.6, "highest_mode_gruneisen_parameter": 0.24, "least_gruneisen_parameter_of_modes_from_50_cm-1": 0.24, "modes": [{"frequency_cm-1": 163, "symmetry": "Eu", "allowed_in": "infrared", "gruneisen_parameter": 0.8, "slope_cm-1_per_GPa": 4.5, "kinetic_energy_and_motion": "S 59%, Zr 41%; stretches Zr–S"}, {"frequency_cm-1": 255, "symmetry": "Eg", "allowed_in": "Raman", "gruneisen_parameter": 0.34, "slope_cm-1_per_GPa": 3.0, "kinetic_energy_and_motion": "S 100%"}, {"frequency_cm-1": 323, "symmetry": "A1g", "allowed_in": "Raman", "gruneisen_parameter": 0.59, "slope_cm-1_per_GPa": 6.5, "kinetic_energy_and_motion": "S 100%"}, {"frequency_cm-1": 328, "symmetry": "A2u", "allowed_in": "infrared", "gruneisen_parameter": 0.24, "slope_cm-1_per_GPa": 2.6, "kinetic_energy_and_motion": "S 59%, Zr 41%"}], "bulk_modulus_GPa": 29, "percent_change_of_axes_for_1_percent_of_volume": {"a": 0.13, "c": 0.74}}, "measured": ["Measured: bulk modulus 32.7 GPa (powder, synchrotron XRD without pressure medium)."], "structure": {"cell": {"a": 3.674, "c": 5.86}, "sites": [["Zr", "1a", 0, 0, 0], ["S", "2d", "1/3", "2/3", 0.2462]], "relaxed_in": "r²SCAN+rVV10", "starting_structure": "a calculated one from the Materials Project"}, "ground_state": {"method": "r²SCAN+rVV10", "program": "dft", "energy_above_hull_meV_per_atom": 0, "magnetic_order": "none"}, "notes_on_the_results": {"notes": ["A separate calculation of its harmonic spectrum, by frozen waves, found no imaginary mode at its own wavevectors."]}, "run_times": {"this_property": ["r²SCAN+rVV10 relaxation in a fixed cell, 5 runs (3 atoms, 700 k-points): from 7 s (1 step) to 13 s (4 steps) on 4 vCPUs (AMD EPYC), summing to 50 s.", "r²SCAN+rVV10 finite-difference Γ-point phonons with their ground state, 3 runs (3 atoms, 288 k-points): 21 to 43 s each on 4 vCPUs, summing to 88 s.", "Together these used 9.2 vCPU-minutes."]}}